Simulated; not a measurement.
{"stack_from_the_bottom_up": "VSi2(0001) | 7 atomic planes of N-terminated TiN(111) | VSi2(0001)", "subject": "The electrical resistance and the adhesion of a thin crystalline layer between two conductors, as at the floor of a via in a chip's wiring.", "series": ["Conductors on both sides of 7 atomic planes of N-terminated TiN(111) (what changes is the conductor, and with it the match of the lattices)", "Liners between two crystals of VSi2(0001) (what changes is the liner, which is one sheet, a film of about 1 nm, or a few such films)"], "method": {"structure": "Plane-wave PAW r²SCAN in our DFT code, at 0 K, with a smooth cutoff centred on 510 eV and no spin–orbit coupling. The slab has 133 atoms and 54 Å², with vacuum beyond it and a dipole correction. Its crystals share one plane lattice, at which each bulk was relaxed along the normal. Each lead's outer planes keep that bulk's spacing, and the upper ones move as one block. The rest was relaxed with 16 k-points in the plane and 0.2 eV of Gaussian smearing, with spin. The candidate forms were ranked without spin, and only the lowest few were tried with it.", "search": "The learned potentials PET-MAD-XS and PET-MAD proposed forms, in 765 relaxations and short anneals. Those varied each crystal's translation and twin, and the number of each lead's atoms at its face (by whole formula units), which come from or go to its bulk. The first, independent searches ended 0.00 and 0.05 J/m² over PET-MAD's lowest, and others went on from their forms, so a lower one may well exist. r²SCAN relaxed 4 forms, and the lowest that kept both leads' crystals whole is given, whose start PET-MAD had put 0.02 J/m² over its own. The faces, their terminations and orientation, and the repeat were chosen, and not searched. The interfaces were kept sharp, so mixing and reaction weren't tried.", "resistance": "Landauer transmission at zero bias between two semi-infinite perfect crystals, from plane-wave PAW DFT in our DFT code, in r²SCAN, PBEsol and LAK (the meta-GGA of Lebeda, Aschebrock and Kümmel), all on one structure. The junction's potential comes from a slab of 295 atoms, with about 15 Å or more of each crystal, k-points that span 38 Å or more, a Gaussian smearing of 0.1 eV and no search for lower electronic states. Each crystal's potential comes from a bulk run of its own. The plane waves fade out smoothly around 510 eV in r²SCAN, 480 eV in PBEsol and 570 eV in LAK. The conductance per area, G, is averaged over the electrons' energies at 300 K, with the atoms at rest, and is summed over 100 inequivalent k-points in r²SCAN, on a fixed mesh of 14×14. With G₁ and G₂ the perfect crystals' ballistic conductances, the specific resistance is 1/G − (1/G₁ + 1/G₂)/2, a formula that takes the arriving electrons' directions to be randomised. 1 fΩ m² is 10⁻¹⁵ Ω m².", "adhesion": "The work of adhesion parts two materials. A bare lead is left with a perfect, pure face, for which any atoms come from or go to its bulk, and a film stays on its other side. Each half keeps the stack's plane lattice, and was shaken and relaxed by r²SCAN, with no search for reconstructions. The energies are single points with 36 k-points and 0.15 eV of smearing, extrapolated to none, each with a search for lower electronic states, which tries other magnetic orders in r²SCAN only. PBEsol and RPBE use r²SCAN's structures, scaled evenly to their own mean volume of the two leads."}, "checks_and_errors": {"resistance": "This method missed its lab check. On sharp joins of 27 pairs of elemental metals, the main method differed from the resistances measured in cold, mostly sputtered multilayers by a factor of 1.8 on average, with 16 too high, and several off by over threefold. A magnet counted by a quarter of the sum of its two spins' resistances. Without the 4 pairs that mix most in those samples the mean factor was 1.6. Where two pairs' measurements differ by over 75%, it ordered them rightly 83% of the time. Through a layer of h-BN it was many orders of magnitude under the one measurement, whose transferred sheet may not have been in clean contact. We found no usable measurement for a conducting liner, a residue or a compound's join. As a second code, SIESTA with TBtrans repeated 88 of our smaller junctions in PBEsol, on the same structures and by the same formula. Of those, 53 had a liner or residue, and 81 were drawn at random. It gave no result on 2 more. It hadn't finished 2 more. Our DFT code's whole resistance differed from SIESTA's by a median 1.9%, and by at most 17%.", "adhesion": "Works of adhesion missed our lab check, on 12 similar pairs, nearly all with Cu. Clean cells at 0 K differed from the measurements, most of which were made hot, by 99% of their size on average (10 too high).", "our_tests_of_these_stacks": "In 12 stacks, longer leads with refined k-points moved the resistance by under 4%, but by 9% through graphene. In eight, denser k-points moved the work by under 1%. Relaxing 4 Å more of each lead moved the work by up to 3%, and the resistance by up to 4% in six joins and by 5, 9 and 21% through three crystalline films. In 11 such stacks drawn at random, a search of twice the effort from another seed found a form over 0.01 J/m² lower once, by 0.08 J/m². The match matters more: Mo(001) | TiN(001) | Mo(001) had about three times the resistance and twice the adhesion with Mo[100] along TiN[110], atom for atom, as with their cube axes aligned, at 8:9 cells. ", "limits": "The film has no vacancies or grain boundaries, and its atoms are at rest, so it lacks a real film's own resistivity, and its resistance needn't rise with its thickness. A real liner is often amorphous, off its formula or oxidised. A small repeat has no widely spaced misfit dislocations, and fixes the crystals' orientation and strain."}, "layers_in_r²SCAN": {"lower VSi2": {"crystal": "C40", "surface_cells": 3, "principal_strains_in_the_plane_percent": [0.3, 0.3], "strain_along_the_normal_percent": -0.1}, "TiN": {"crystal": "rock salt", "surface_cells": 7, "principal_strains_in_the_plane_percent": [-0.6, -0.6], "height_from_its_lowest_atom_to_its_highest_A": 7.78, "mean_and_largest_distance_of_an_atom_from_its_crystal's_site_A": [0.09, 0.28], "least_angle_between_its_closest_rows_of_metal_or_Si_atoms_and_those_of_the_crystal_below_deg": 18}, "upper VSi2": {"crystal": "C40", "surface_cells": 3, "principal_strains_in_the_plane_percent": [0.3, 0.3], "strain_along_the_normal_percent": -0.1, "least_angle_between_its_closest_rows_of_metal_or_Si_atoms_and_those_of_the_crystal_below_deg": 18}, "atoms_added_to_the_lower_and_the_upper_lead's_perfect_face": [-3, -3]}, "resistance": {"by_method": {"r²SCAN": {"specific_resistance_fOhm_m2": 5.78, "conductance_per_fOhm_m2": 0.1206, "perfect_crystal's_ballistic_conductance_per_fOhm_m2": 0.399, "percent_of_channels_reflected": 69.8, "change_in_the_resistance_on_every_other_k_point_percent": 5.9}, "PBEsol": {"specific_resistance_fOhm_m2": 5.32, "conductance_per_fOhm_m2": 0.131, "perfect_crystal's_ballistic_conductance_per_fOhm_m2": 0.432, "percent_of_channels_reflected": 69.7, "change_in_the_resistance_on_every_other_k_point_percent": 3.9}, "LAK": {"specific_resistance_fOhm_m2": 6.06, "conductance_per_fOhm_m2": 0.1153, "perfect_crystal's_ballistic_conductance_per_fOhm_m2": 0.383, "percent_of_channels_reflected": 69.9, "change_in_the_resistance_on_every_other_k_point_percent": 5.3}}, "range_across_methods_as_percent_of_their_mean": 13.0, "what_it_adds_to_a_via_of_10_by_10_nm_in_r²SCAN_ohm": 57.8, "spin": "These resistances are without spin. "}, "adhesion": {"lower VSi2 | TiN": {"work_of_adhesion_J_m2": {"r²SCAN": 2.57, "PBEsol": 3.29, "RPBE": 1.98}, "work_functions_of_the_parted_faces_in_r²SCAN_eV": {"lower half": 4.04, "upper half": 6.99}}, "TiN | upper VSi2": {"work_of_adhesion_J_m2": {"r²SCAN": 2.65, "PBEsol": 3.35, "RPBE": 2.06}, "work_functions_of_the_parted_faces_in_r²SCAN_eV": {"lower half": 7.0, "upper half": 4.04}}}, "other_low_forms": [{"r²SCAN_energy_over_the_given_form_J_m2": 0.006, "atoms_added_to_the_lower_and_the_upper_lead's_perfect_face": [0, -3], "r²SCAN_specific_resistance_fOhm_m2": 6.07}], "with_copper_for_comparison": {"Cu(111) | 7 atomic planes of N-terminated TiN(111) | Cu(111)": {"specific_resistance_fOhm_m2": {"r²SCAN": 2.62, "PBEsol": 2.2, "LAK": 2.89}, "work_of_adhesion_J_m2": {"r²SCAN": 1.85, "PBEsol": 2.19, "RPBE": 0.94}}}, "bonds_and_charges_in_r²SCAN": {"lower VSi2 | TiN": {"spacing_of_the_two_first_layers_A": 1.1, "their_ranges_of_heights_A": [0.59, 0.3], "pairs_of_the_two_materials": {"Si-N": {"shortest_A": 1.75, "within_2.18_A": {"per_nm2": 18.6, "mean_A": 1.84}}, "Si-Ti": {"shortest_A": 2.82, "within_3.07_A": {"per_nm2": 18.6, "mean_A": 2.86}}, "V-N": {"shortest_A": 2.04, "within_2.59_A": {"per_nm2": 11.2, "mean_A": 2.14}}, "V-Ti": {"shortest_A": 2.8, "within_3.48_A": {"per_nm2": 11.2, "mean_A": 2.99}}}, "atoms_at_the_interface": {"lower VSi2": {"Si": {"atoms": 4, "mean_bader_charge_e": 1.47, "mean_hirshfeld_moment_muB": 0.0}, "V": {"atoms": 2, "mean_bader_charge_e": 1.17, "mean_hirshfeld_moment_muB": -0.05}}, "TiN": {"N": {"atoms": 7, "mean_bader_charge_e": -2.06, "mean_hirshfeld_moment_muB": 0.0}}}}, "TiN | upper VSi2": {"spacing_of_the_two_first_layers_A": 1.19, "their_ranges_of_heights_A": [0.37, 0.55], "pairs_of_the_two_materials": {"N-Si": {"shortest_A": 1.72, "within_2.18_A": {"per_nm2": 16.8, "mean_A": 1.84}}, "N-V": {"shortest_A": 1.99, "within_2.59_A": {"per_nm2": 9.3, "mean_A": 2.1}}, "Ti-Si": {"shortest_A": 2.68, "within_3.07_A": {"per_nm2": 14.9, "mean_A": 2.86}}, "Ti-V": {"shortest_A": 2.74, "within_3.48_A": {"per_nm2": 9.3, "mean_A": 2.97}}}, "atoms_at_the_interface": {"TiN": {"N": {"atoms": 7, "mean_bader_charge_e": -1.99, "mean_hirshfeld_moment_muB": 0.0}}, "upper VSi2": {"V": {"atoms": 2, "mean_bader_charge_e": 1.17, "mean_hirshfeld_moment_muB": 0.12}, "Si": {"atoms": 4, "mean_bader_charge_e": 1.35, "mean_hirshfeld_moment_muB": 0.0}}}}, "the leads' deeper relaxed planes": {"lower VSi2": {"Si": {"atoms": 12, "mean_bader_charge_e": -0.42, "mean_hirshfeld_moment_muB": 0.0}, "V": {"atoms": 6, "mean_bader_charge_e": 0.85, "mean_hirshfeld_moment_muB": 0.17}}, "upper VSi2": {"V": {"atoms": 6, "mean_bader_charge_e": 0.85, "mean_hirshfeld_moment_muB": 0.13}, "Si": {"atoms": 12, "mean_bader_charge_e": -0.43, "mean_hirshfeld_moment_muB": 0.0}}}, "net_bader_charge_e_per_nm2": {"lower VSi2": 15.4, "TiN": -29.6, "upper VSi2": 14.2}}, "notes": ["r²SCAN found moments of up to 1.5 μB in the stack, 1.6 μB in the lower half of cut 1, 1.5 μB in the upper half of cut 1, 1.6 μB in the lower half of cut 2 and 1.6 μB in the upper half of cut 2, counting the slab's far faces.", "PBEsol found moments of up to 1.0 μB in the stack, 1.1 μB in the lower half of cut 1, 1.0 μB in the upper half of cut 1, 1.0 μB in the lower half of cut 2 and 1.1 μB in the upper half of cut 2, counting the slab's far faces.", "RPBE found moments of up to 1.3 μB in the stack, 1.3 μB in the lower half of cut 1, 1.3 μB in the upper half of cut 1, 1.3 μB in the lower half of cut 2 and 1.3 μB in the upper half of cut 2, counting the slab's far faces."], "structure": {"about": "The relaxed slab. Its first 18 atoms and its next 18 are perfect crystal, which the lower and the upper lead continue.", "cell_A": [[7.8698, 0.0, 0.0], [-3.9349, 6.8154, 0.0], [0.0, 0.0, 41.0]], "atoms_A": [["Si", -0.64, 3.38, 8.607], ["Si", 3.295, 1.108, 8.607], ["Si", 3.295, 5.652, 8.607], ["Si", 0.64, 1.164, 8.607], ["Si", 0.64, 5.707, 8.607], ["Si", 4.575, 3.435, 8.607], ["V", -1.967, 5.68, 8.607], ["V", 1.967, 3.408, 8.607], ["V", 5.902, 1.136, 8.607], ["Si", 4.575, 5.652, 6.5], ["Si", 0.64, 3.38, 6.5], ["Si", 4.575, 1.108, 6.5], ["Si", -0.64, 5.707, 6.5], ["Si", 3.295, 3.435, 6.5], ["Si", -0.64, 1.164, 6.5], ["V", -1.967, 3.408, 6.5], ["V", 1.967, 1.136, 6.5], ["V", 1.967, 5.68, 6.5], ["V", -2.389, 4.561, 30.997], ["V", 5.481, 0.017, 30.997], ["V", 1.546, 2.289, 30.997], ["Si", 2.826, 4.561, 30.997], ["Si", 2.826, 0.017, 30.997], ["Si", -1.109, 2.289, 30.997], ["Si", 0.266, 0.017, 30.997], ["Si", 4.201, 2.289, 30.997], ["Si", 0.266, 4.561, 30.997], ["V", -0.421, 1.153, 33.103], ["V", 3.514, 3.425, 33.103], ["V", -0.421, 5.697, 33.103], ["Si", 2.186, 5.669, 33.103], ["Si", 2.186, 1.125, 33.103], ["Si", -1.749, 3.397, 33.103], ["Si", -3.029, 5.724, 33.103], ["Si", 4.841, 1.181, 33.103], ["Si", 0.906, 3.453, 33.103], ["Si", -0.626, 5.106, 15.176], ["Si", 2.767, 1.166, 15.134], ["Si", 3.212, 6.419, 14.584], ["Si", 5.232, 3.087, 15.111], ["V", 2.129, 3.998, 14.841], ["V", 0.064, 2.111, 14.955], ["Si", -3.175, 5.657, 12.887], ["Si", 0.636, 3.418, 12.877], ["Si", 4.561, 1.136, 12.852], ["Si", -0.663, 5.701, 12.928], ["Si", 3.365, 3.401, 12.762], ["Si", 7.106, 1.151, 12.808], ["V", 5.886, 3.345, 12.793], ["V", 1.996, 1.178, 12.844], ["V", 1.94, 5.628, 12.71], ["Si", 5.218, 4.539, 10.715], ["Si", 1.286, 2.275, 10.75], ["Si", 5.208, 0.009, 10.699], ["Si", 2.642, 0.014, 10.731], ["Si", 2.67, 4.53, 10.69], ["Si", -1.285, 2.283, 10.703], ["V", -3.926, 6.809, 10.736], ["V", 0.005, 4.552, 10.744], ["V", 3.939, 2.263, 10.675], ["N", -0.193, 6.674, 16.018], ["N", 1.29, 0.974, 16.198], ["N", 6.181, 1.954, 16.151], ["N", 3.541, 2.711, 15.899], ["N", 0.469, 3.943, 16.025], ["N", -2.158, 4.654, 16.057], ["N", 2.86, 5.67, 16.122], ["Ti", 1.165, 5.456, 17.352], ["Ti", -1.734, 6.451, 17.432], ["Ti", 7.359, 0.579, 17.229], ["Ti", 4.593, 1.495, 17.394], ["Ti", 1.67, 2.597, 17.36], ["Ti", -1.065, 3.472, 17.443], ["Ti", 3.993, 4.483, 17.359], ["N", 5.673, 0.241, 18.553], ["N", 2.851, 1.244, 18.55], ["N", 0.061, 2.177, 18.557], ["N", 5.091, 3.146, 18.562], ["N", 2.299, 4.157, 18.547], ["N", -0.534, 5.145, 18.568], ["N", -3.373, 6.087, 18.569], ["Ti", 2.839, 5.767, 19.739], ["Ti", 0.015, 6.73, 19.848], ["Ti", 1.165, 0.899, 19.793], ["Ti", 6.238, 1.87, 19.76], ["Ti", 3.415, 2.852, 19.807], ["Ti", 0.612, 3.841, 19.818], ["Ti", -2.218, 4.767, 19.792], ["N", 7.351, 0.553, 21.028], ["N", 4.526, 1.533, 21.02], ["N", 1.724, 2.546, 21.041], ["N", -1.1, 3.482, 21.003], ["N", 3.961, 4.483, 21.045], ["N", 1.171, 5.435, 21.032], ["N", -1.644, 6.432, 21.011], ["Ti", -3.256, 6.119, 22.2], ["Ti", 5.598, 0.233, 22.212], ["Ti", 2.792, 1.268, 22.29], ["Ti", 0.022, 2.24, 22.218], ["Ti", 5.108, 3.125, 22.196], ["Ti", 2.232, 4.151, 22.299], ["Ti", -0.528, 5.115, 22.18], ["N", 1.063, 0.907, 23.446], ["N", 6.314, 1.72, 23.422], ["N", 3.476, 2.983, 23.492], ["N", 0.466, 3.819, 23.553], ["N", -2.235, 4.637, 23.674], ["N", 3.059, 5.812, 23.621], ["N", 0.001, 6.725, 23.307], ["V", 1.867, 2.408, 24.618], ["V", 5.044, 2.339, 24.819], ["Si", 7.407, 0.62, 24.417], ["Si", -0.74, 4.404, 24.757], ["Si", 3.921, 4.529, 24.551], ["Si", 3.605, 0.249, 24.964], ["V", -0.433, 1.125, 26.786], ["V", 3.55, 3.532, 26.787], ["V", -0.439, 5.627, 26.853], ["Si", 2.228, 5.69, 26.796], ["Si", 2.154, 1.095, 26.727], ["Si", -1.742, 3.432, 26.755], ["Si", -3.065, 5.741, 26.794], ["Si", 4.886, 1.002, 26.802], ["Si", 0.938, 3.489, 26.704], ["V", 3.514, 5.7, 28.939], ["V", 3.505, 1.154, 28.884], ["V", -0.414, 3.413, 28.872], ["Si", 4.823, 3.401, 28.889], ["Si", 0.92, 5.661, 28.9], ["Si", 0.899, 1.125, 28.877], ["Si", 6.139, 1.177, 28.894], ["Si", 2.192, 3.444, 28.87], ["Si", -1.755, 5.729, 28.903]]}, "run_times": ["r²SCAN relaxation of a bulk crystal, in our DFT code (9 atoms): 9 s on 16 vCPUs (AMD EPYC).", "r²SCAN relaxation of a bulk crystal, in our DFT code (2 atoms): 5 s on 8 vCPUs (AMD EPYC).", "r²SCAN relaxation of the bulk crystals on their common plane lattice, in our DFT code (9 atoms): 57 s on 16 vCPUs (Intel Xeon).", "search for the stack's forms with the learned potentials PET-MAD-XS and PET-MAD, 4 runs (136 to 139 atoms): 600 to 843 s each on 16 vCPUs (AMD EPYC, Intel Xeon).", "r²SCAN relaxation of the stack, in our DFT code, 4 runs (133 to 139 atoms): 438 to 717 s each on 16 vCPUs (AMD EPYC, Intel Xeon).", "r²SCAN single point of a strained bulk crystal, in our DFT code (9 atoms): 124 s on 16 vCPUs (Intel Xeon).", "r²SCAN single point, in our DFT code, 3 runs (91 to 136 atoms): 1,481 to 5,438 s each on 32 vCPUs (AMD EPYC, Intel Xeon).", "r²SCAN relaxation of the stack, in our DFT code, 2 runs (133 to 136 atoms): 67 to 80 s each on one H100.", "r²SCAN single point, in our DFT code, 3 runs (91 to 136 atoms): 63 to 142 s each on one H100.", "r²SCAN relaxation of one of the parted halves, in our DFT code, 6 runs (45 to 91 atoms): 57 to 520 s each on 16 vCPUs (AMD EPYC, Intel Xeon).", "r²SCAN single point, in our DFT code, 6 runs (45 to 91 atoms): 573 to 2,384 s each on 16 vCPUs (AMD EPYC, Intel Xeon).", "PBEsol relaxation of a bulk crystal, in our DFT code (9 atoms): 20 s on 16 vCPUs (Intel Xeon).", "PBEsol single point, in our DFT code, 2 runs (45 atoms): 119 to 280 s each on 16 vCPUs (AMD EPYC, Intel Xeon).", "RPBE relaxation of a bulk crystal, in our DFT code (9 atoms): 18 s on 16 vCPUs (AMD EPYC).", "RPBE single point, in our DFT code, 2 runs (45 atoms): 123 to 344 s each on 16 vCPUs (AMD EPYC, Intel Xeon).", "r²SCAN relaxation of one of the parted halves, in our DFT code (91 atoms): 230 s on 32 vCPUs (AMD EPYC).", "PBEsol single point, in our DFT code, 2 runs (91 atoms): 345 to 440 s each on 32 vCPUs (Intel Xeon).", "RPBE single point, in our DFT code, 2 runs (91 atoms): 305 to 497 s each on 32 vCPUs (Intel Xeon).", "PBEsol single point, in our DFT code (133 atoms): 32 s on one H100.", "RPBE single point, in our DFT code (133 atoms): 31 s on one H100.", "PBEsol single point of a strained bulk crystal, in our DFT code (9 atoms): 63 s on 16 vCPUs (Intel Xeon).", "RPBE single point of a strained bulk crystal, in our DFT code (9 atoms): 22 s on 16 vCPUs (AMD EPYC).", "r²SCAN relaxation of one of the parted halves, in our DFT code (91 atoms): 31 s on one H100.", "r²SCAN transmission in our DFT code, 3 runs (295 to 298 atoms): 108 to 299 s each on one H100.", "PBEsol transmission in our DFT code (295 atoms): 159 s on one H100.", "LAK transmission in our DFT code (295 atoms): 131 s on one H100."]}